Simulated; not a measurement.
{"formula": "Cs3Te2S", "space_group": "P-62m", "property": "effective masses", "method": {"name": "r²SCAN+rVV10 without spin–orbit coupling or phonons, as the bare bands' conductivity masses, averaged over each edge's carriers at 300 K", "program": "Our DFT code and BoltzTraP2 26.3.1", "known_error": "In our tests against HSE06 with spin–orbit coupling, r²SCAN's mean masses were 8% off for the electrons of 12 semiconductors and 13% off for the holes of nine, which were mostly too light."}, "notes": ["A carrier's mass is the harmonic mean over directions.", "The distance to the next band is the least at one k-point, among the states within 0.1 eV of the edge.", "Spin–orbit coupling on its heavy atoms can change the masses markedly.", "Spin–orbit coupling splits a degenerate valence top, and can make the holes' density-of-states mass lighter.", "The remaining notes are on the crystal's structure and ground state.", "Without spin–orbit coupling, a narrow gap in r²SCAN+rVV10 of a compound of Sb, Te, Hg or Tl can be too wide as well as too narrow.", "With spin–orbit coupling a gap in r²SCAN+rVV10 is usually too narrow, so it needn't be nearer the real one than the gap without."], "values": {"electron_mass_mₑ": 0.31, "electron_masses_by_direction_mₑ": {"in the ab plane": 3.6, "along c": 0.11}, "electron_density_of_states_mass_mₑ": 0.96, "effective_density_of_conduction_states_at_300_K_per_cm3": 2.3e+19, "conduction_bottom_at": "A", "distance_to_the_next_conduction_band_eV": 0.07, "hole_mass_mₑ": 2.2, "hole_masses_by_direction_mₑ": {"in the ab plane": 22, "along c": 0.77}, "hole_density_of_states_mass_mₑ": 6.3, "effective_density_of_valence_states_at_300_K_per_cm3": 4e+20, "valence_top_at": "Γ", "distance_to_the_next_valence_band_eV": 0.0}, "structure": {"cell": {"a": 9.977, "c": 6.621}, "sites": [["Cs", "3f", 0.2862, 0, 0], ["Cs", "3g", 0.6699, 0, 0.5], ["Te", "4h", "1/3", "2/3", 0.2105], ["S", "2e", 0, 0, 0.3395]], "relaxed_in": "r²SCAN+rVV10", "starting_structure": "a calculated one, made by putting other elements into a structure from the Materials Project or the Crystallography Open Database and relaxing it with the learned potential PET-OMat"}, "ground_state": {"method": "r²SCAN+rVV10", "program": "our DFT code", "energy_above_hull_meV_per_atom": 41, "magnetic_order": "none"}, "repeats": [{"of": "a calculation of effective masses", "report": ["Carrier masses, on the structure that our DFT code relaxed, by BoltzTraP2 on VASP's bands in r²SCAN+rVV10 without spin–orbit coupling, whose gap is 0.85 eV. They are averaged over the carriers in all of a band edge's valleys at 300 K, with one relaxation time.", "Electrons, whose edge lies at A: 3.60 mₑ in the ab plane and 0.11 along c, with a harmonic mean of 0.30. Their density-of-states mass, with all bands and valleys, is 0.96 mₑ. At the edge's own wavevector, the next band lies 0.22 eV higher. Among the states within 0.1 eV of the edge, that vertical distance falls to about 0.07 eV.", "Holes, whose edge lies at Γ: 21.0 mₑ in the ab plane and 0.77 along c, with a harmonic mean of 2.14. Their density-of-states mass, with all bands and valleys, is 6.08 mₑ. Two bands meet at the edge, to within 5 meV.", "Each run chooses its own uniform k-mesh, which here has 175 points, so part of any difference from another run may be the mesh's."], "run_times": {"this_calculation": ["BoltzTraP2, band interpolation and Boltzmann transport (12 atoms, 8 bands, 585 irreducible k-points): 14 s on 4 vCPUs (AMD EPYC)."]}}], "notes_on_the_results": {"notes": ["Two bands meet at the valence top, to within 5 meV."]}, "run_times": {"this_property": ["Our DFT code, r²SCAN+rVV10 single point with band energies, 6 runs (12 atoms, 80 k-points): from 11 s (bands at 123 k-points) to 75 s (bands at 320 k-points) on 16 vCPUs, summing to 4.3 min.", "BoltzTraP2, band interpolation and Boltzmann transport (12 atoms, 8 bands, 585 irreducible k-points): 15 s on 4 vCPUs (AMD EPYC).", "Together these used 70 vCPU-minutes."]}}